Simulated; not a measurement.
{"capacitor": "A film of wurtzite ZnO (0001), 8 cation planes thick, at the polar bulk's lattice, between Hf(0001) electrodes", "model": "It's a periodic stack at 0 K, which starts as one domain with abrupt, coherent interfaces, though the search may move their outermost anions. One slab of the electrode joins the film's top to the next image's bottom, which shorts the capacitor. The cell's area is 9.0 Å², each plane has 1 of the film's cations, and the electrodes are strained onto it. Unless a change is named, the film starts stoichiometric, in whole bilayers. Polarisation is counted from the flat, layered form's, so it points to the metal-polar face.", "method": "Plane-wave PAW DFT in VASP 6.6.1 at 520 eV, with 14 irreducible k-points, Gaussian smearing of 0.15 eV and no spin. For each face the learned potential PET-MAD proposed structures, from a basin-hopping search of the registry and the outermost atoms' places, at one orientation of the electrode. Where it found several low ones, they were ranked by three DFT steps each, in a film of 6 cation planes whose middle was held as in the bulk. The whole stack's atoms and its third cell vector were then relaxed in r²SCAN+rVV10, with PET-MAD proposing the steps. Every other method is a single point on that structure. A barrier is the distance from the Fermi level to the film's band edge, extrapolated to its outermost cations along the straight line of the electrostatic potential at its middle's atoms, whose slope is the field. In a polar (001) fluorite that line is fitted with a tail from each face, which falls to 31% a plane, so its field is the one that the middle would have without the faces' distortions. r²SCAN+rVV10's edges are those of a crystal that repeats the film's middle, on a Γ-centred mesh and without spin–orbit coupling. Each other method's edges are those, moved by its difference from r²SCAN+rVV10 in the bulk. r²SCAN+rVV10, PBEsol, LDA and RPBE, whose gaps are too small, are each self-consistent in the whole stack. The values with HSE06's edges keep r²SCAN+rVV10's potential and Fermi level in the stack. The polarisation is the Berry phase of the crystal that repeats the middle, and the displacement field adds the electrons' response to the film's field, by PBEsol's optical permittivity. A layer's offset is null where it lacks a fifth or more of the bulk's anions. A contact is a pair within 1.2 times the sum of its covalent radii, and isn't a bond where anions lie between two metals.", "known_errors": "These ideal interfaces miss our marks against measured ones, which are rough, oxidised and full of defects. Our 52 barriers with HSE06's edges are a mean of 0.6 eV (28%) off, counting three that we couldn't calculate as wholly wrong, and their changes between electrodes 0.47 eV (94%), with 71% of signs right. In GaN the Fermi level always came out too near the valence band, by up to 1.2 eV. In our own tests, HSE06 in the whole stack differed from its edges alone by a mean of 0.15 eV, and by up to 0.7 (25%). An electrode twice as thick moved two stacks' barriers by up to 0.07 eV (3%), and Quantum ESPRESSO matched VASP's PBEsol barriers to a mean of 0.01 eV (under 1%). The barriers' changes on switching also miss our mark. Eight are a mean of 0.7 eV (130%) from measured ones, which is worse than guessing no change. SrRuO₃'s screening length on BaTiO₃ is 2.1 and 3.4 times two measured ones. An electrode twice as thick moved two stacks' changes by 0.05 eV (14 and 10%). Faces of nearly the same energy can have very different barriers, and the search can miss a lower one. Between HfO₂, Hf₀.₅Zr₀.₅O₂ and ZrO₂ on one electrode, beyond the usual shift between those films, 30% of the barriers differed by over 0.25 eV (14% of their mean), and the worst by 2.5 eV, which can reverse the change on switching. So such a difference may come from the face that was found, and not from the film or electrode.", "numerical_checks": "The relaxation took 18 DFT points, and left a largest force of 0.025 eV/Å. A single point with spin ended with no moment over 0.05 µB. A finer k-mesh moves PBEsol's barriers by up to 0.103 eV (14.6% of its gap), and the voltage across the film from 0.217 to 0.284 V (by 31%).", "doubts": ["Some of these results are doubtful; see the notes after them."], "the_film's_bulk": {"lattice": "stress-free", "atoms_in_its_cell": 4, "that_cell's_r²SCAN+rVV10_edges_A": [3.227, 3.227, 5.199], "angles_deg": [90.0, 90.0, 120.0], "gaps_eV": {"r²SCAN+rVV10": 1.19, "PBEsol": 0.71, "LDA": 0.76, "RPBE": 0.91, "HSE06": 2.55}, "the_polar_phase's_r²SCAN+rVV10_polarisation_across_the_film_uC_per_cm2": 85.2, "its_PBEsol_optical_permittivity": 4.97}, "the_electrodes": {"crystal": "hcp Hf", "face": "Hf(0001)", "r²SCAN+rVV10_bulk_a_b_c_A": [3.184, 3.184, 5.018], "principal_strains_to_fit_the_film_percent": [1.4, 1.4], "atomic_planes": 4, "atoms_in_its_first_plane": {"Hf": 1}}, "on_switching": {"about": "The downward state is the upward one inverted. Each polarity has its own lowest interfaces, so these include any change in their bonding or registry, which a real electrode may not follow. The effective screening length is ε₀ times the barrier's change over the displacement field's, and is negative where that bonding outweighs the imperfect screening.", "either_electrode": {"electron_barrier_with_the_polarisation_pointing_away_less_towards_it_eV": {"r²SCAN+rVV10": -0.22, "PBEsol": -0.22, "LDA": -0.23, "RPBE": -0.2, "the_methods_agree_in_sign": "yes", "PBEsol_on_a_finer_k-mesh": -0.28}, "r²SCAN+rVV10_effective_screening_length_A": -0.011}}, "polarised_upwards": {"outcome": "It stays polar, with 101% of the bulk's polarisation across its middle.", "between_the_outermost_cation_planes_A": 17.69, "barriers_at_the_bottom_and_top_eV": {"HSE06's edges on r²SCAN+rVV10's line-up": {"for_electrons": [0.29, 0.51], "for_holes": [2.26, 2.04]}, "r²SCAN+rVV10": {"for_electrons": [-0.16, 0.06], "for_holes": [1.34, 1.12]}, "PBEsol": {"for_electrons": [-0.47, -0.25], "for_holes": [1.17, 0.96]}, "LDA": {"for_electrons": [-0.44, -0.22], "for_holes": [1.19, 0.97]}, "RPBE": {"for_electrons": [-0.29, -0.09], "for_holes": [1.2, 1.0]}, "PBEsol_on_a_finer_k-mesh": {"for_electrons": [-0.57, -0.29], "for_holes": [1.28, 0.99]}}, "upward_field_in_the_film_MV_per_cm": {"r²SCAN+rVV10": 1.2, "PBEsol": 1.2, "LDA": 1.3, "RPBE": 1.1}, "r²SCAN+rVV10_in_the_middle": {"upward_polarisation_of_its_structure_at_no_field_uC_per_cm2": 85.9, "upward_displacement_field_uC_per_cm2": 86.5, "strain_across_the_film_percent": 0.2}, "r²SCAN+rVV10_cation_planes_from_the_bottom": {"height_A": [0.0, 2.62, 5.22, 7.83, 10.43, 13.03, 15.74, 17.69], "cations'_offset_above_their_layer's_anions_A": [3.21, 0.62, 0.63, 0.63, 0.63, 0.63, 0.74, -2.01], "that_offset_in_the_bulk_A": [0.63, 0.63, 0.63, 0.63, 0.63, 0.63, 0.63, 0.63], "states_at_the_Fermi_level_per_eV_and_cation": [0.15, 0.0079, 0.00067, 4.1e-05, 6.9e-05, 0.00093, 0.0082, 0.027], "cations'_mean_Bader_charge_e": [0.3, 1.26, 1.27, 1.27, 1.27, 1.27, 0.91, 0.31]}, "r²SCAN+rVV10_interfaces": {"bottom": {"outermost_cations_to_the_electrode's_first_plane_A": 4.07, "that_plane's_buckling_A": 0.0, "outermost_non-metals'_heights_beyond_those_cations_A": {"O": [3.21]}, "contacts_from_the_film_to_the_electrode": [{"pair": "O–Hf", "per_nm2": 33.3, "shortest_and_mean_A": [2.04, 2.05]}], "this_face_has_reacted": "The electrode took 1 of the film's O in each cell, against 1 of its cations in a plane.", "Bader_charge_of_the_electrode's_nearer_half_e_per_nm2": 14.53, "outermost_non-metals'_mean_Bader_charges_e": {"O": -1.32}, "search": "PET-MAD relaxed 192 structures, and DFT tried 4. In J/m² over the chosen one they had 0.02, 0.03, 0.01, 0.00 in r²SCAN+rVV10, roughly, and -0.01, -0.01, -0.00, 0.00 on PET-MAD."}, "top": {"outermost_cations_to_the_electrode's_first_plane_A": 3.13, "that_plane's_buckling_A": 0.0, "outermost_non-metals'_heights_beyond_those_cations_A": {"O": [2.01]}, "contacts_from_the_film_to_the_electrode": [{"pair": "O–Hf", "per_nm2": 33.3, "shortest_and_mean_A": [2.16, 2.17]}], "the_film_is_reconstructed_here": "Its outermost cations lie up to 1.9 Å from the bulk's sites.", "this_face_has_reacted": "The electrode took 1 of the film's O in each cell, against 1 of its cations in a plane.", "Bader_charge_of_the_electrode's_nearer_half_e_per_nm2": 12.18, "outermost_non-metals'_mean_Bader_charges_e": {"O": -1.36}, "search": "PET-MAD relaxed 192 structures, and DFT tried 2. In J/m² over the chosen one they had 0.00, 0.11 in r²SCAN+rVV10, roughly, and 0.00, 0.01 on PET-MAD."}}, "r²SCAN+rVV10_structure": {"formula": "Zn8O8Hf4", "cell_A": [[3.227, 0.0, 0.0], [-1.614, 2.795, 0.0], [0.104, -1.792, 32.517]], "atoms_x_y_z_A": "Hf -0.11 1.80 -6.71; Hf 1.55 2.78 -4.07; O 1.57 0.93 -3.21; Zn 1.59 2.79 0.00; O 1.59 2.79 2.00; Zn 1.59 0.92 2.62; O 1.60 0.94 4.59; Zn 3.21 0.01 5.22; O 3.22 0.01 7.19; Zn 1.61 0.94 7.83; O 1.61 0.96 9.80; Zn 0.00 0.03 10.43; O 0.00 0.02 12.40; Zn 1.61 0.95 13.03; O 1.60 0.94 15.00; Zn 3.21 0.01 15.74; Zn 0.03 1.90 17.69; O -0.01 1.88 19.70; Hf 1.60 2.79 20.82; Hf 1.60 0.92 23.30"}}, "notes_on_the_results": {"doubts": ["In this stack, the bottom face reacted in the search and isn't abrupt, as the electrode took 1 of the film's O in each cell, against 1 of its cations in a plane.", "In this stack, the top face reacted in the search and isn't abrupt, as the electrode took 1 of the film's O in each cell, against 1 of its cations in a plane.", "In this stack, a finer k-mesh moves PBEsol's barriers by up to 0.103 eV (14.6% of its gap), and the voltage across the film from 0.217 to 0.284 V (by 31%).", "In this stack, in r²SCAN+rVV10 a band edge at a face is within 0.3 eV of the Fermi level or past it, so carriers may spill into the film and screen it more than they would with the true gap."]}, "run_times": ["r²SCAN+rVV10 relaxation of the film's bulk crystal in VASP (4 atoms): 208 s on 32 vCPUs (AMD EPYC).", "r²SCAN+rVV10, PBEsol, LDA, RPBE, TASK band edges of the film's bulk crystal in VASP (4 atoms): 60 s on 32 vCPUs (AMD EPYC).", "HSE06 band edges of the film's bulk crystal in VASP (4 atoms): 144 s on 32 vCPUs (AMD EPYC).", "r²SCAN+rVV10 Berry phases and PBEsol optical permittivity of the film's bulk crystal in VASP (4 atoms): 251 s on 32 vCPUs (AMD EPYC).", "r²SCAN+rVV10 relaxation of an electrode's bulk crystal in VASP (2 atoms): 401 s on 16 vCPUs (AMD EPYC).", "search for an interface's structure with the learned potential PET-MAD, 2 runs (12 atoms): 73 to 83 s each on 32 vCPUs (AMD EPYC).", "first relaxation of a capacitor with the learned potential PET-MAD, 6 runs (16 to 20 atoms): 10 to 20 s each on 8 vCPUs (AMD EPYC).", "r²SCAN+rVV10 relaxation of a capacitor in VASP, with steps from PET-MAD, 6 runs (16 to 20 atoms): 420 to 2,675 s each on 32 vCPUs (AMD EPYC, Intel Xeon).", "r²SCAN+rVV10 single point of a capacitor in VASP, with Bader charges by critic2 (20 atoms): 163 s on 32 vCPUs (Intel Xeon).", "PBEsol, LDA, RPBE single points of a capacitor in VASP (20 atoms): 161 s on 32 vCPUs (AMD EPYC).", "PBEsol single point of a capacitor in VASP (20 atoms): 117 s on 32 vCPUs (Intel Xeon).", "r²SCAN+rVV10 single point of a capacitor with spin in VASP (20 atoms): 314 s on 32 vCPUs (AMD EPYC).", "r²SCAN+rVV10 band edges and Berry phase of a crystal that repeats the film's middle in VASP (4 atoms): 33 s on 32 vCPUs (Intel Xeon)."]}